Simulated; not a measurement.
{"formula": "CsRbTiSe2S", "space_group": "C2/m", "property": "spin–orbit splittings at the band edges", "method": {"name": "r²SCAN with spin–orbit coupling", "program": "dft", "known_error": "In our tests on 11 semiconductors with no atom heavier than tellurium, r²SCAN's split-off energies were typically 5% under the measured ones (in Carrier and Wei, arXiv:cond-mat/0403409), while its gaps are usually too narrow, and its spin splittings have had only one test against measurement (Sakano et al., arXiv:1205.3005)."}, "notes": ["The bands, and so the gap, were made self-consistent with spin–orbit coupling, with no atom moved.", "The crystal has an inversion, which with time reversal keeps every level twofold, so no band's spins are split.", "Coordinates of k are in the reciprocal axes of the conventional cell.", "The remaining notes are on the crystal's structure and ground state.", "The gap in r²SCAN+rVV10 is typically 20 to 30% too narrow, by our tests."], "structure": {"cell": {"a": 13.84, "b": 7.2, "c": 10.095, "beta": 124.66}, "sites": [["Cs", "4i", 0.1979, 0, 0.8274], ["Rb", "4i", 0.4216, 0, 0.6366], ["Ti", "4i", 0.1213, 0, 0.1851], ["Se", "4g", 0, 0.2531, 0], ["Se", "4i", 0.1203, 0, 0.4148], ["S", "4i", 0.2996, 0, 0.24]], "relaxed_in": "r²SCAN+rVV10", "starting_structure": "a calculated one from the Open Quantum Materials Database"}, "values": {"r²SCAN_gap_without_the_coupling_eV": 1.54, "r²SCAN_gap_with_the_coupling_eV": 1.53, "valence_top_at": "near k = (0, 0.42, 0)", "conduction_bottom_at": "Γ", "valence_spin_splitting_meV": 0, "valence_spin_splitting_coefficient_α_eV_Å": 0, "conduction_spin_splitting_meV": 0, "conduction_spin_splitting_coefficient_α_eV_Å": 0}, "ground_state": {"method": "r²SCAN+rVV10", "program": "dft", "energy_above_hull_meV_per_atom": 32, "magnetic_order": "none"}, "notes_on_the_results": {"notes": ["Without the coupling, neither edge is a threefold level that lies clear of the other bands, so no split-off energy is given."]}, "run_times": {"this_property": ["r²SCAN single point, 2 runs (12 atoms): 13 s (30 k-points) and 65 s (108 k-points) on 4 vCPUs (Intel Xeon).", "r²SCAN single point with band energies, 2 runs (12 atoms, 30 k-points): 12 s (bands at 40 k-points) and 14 s (bands at 73 k-points) on 16 vCPUs (Intel Xeon).", "r²SCAN single point with band energies (12 atoms, 30 k-points, bands at 11 k-points): 20 s on 4 vCPUs (Intel Xeon).", "r²SCAN+SOC single point with band energies (12 atoms, 30 k-points, with a search for the band edges over many further k-points): 26 s on 16 vCPUs (Intel Xeon).", "Together these used 20 vCPU-minutes."]}}